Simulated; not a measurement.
{"film": "amorphous InGaZnO₄", "defect": "one N in place of an O", "series": "N atoms in place of O in amorphous InGaZnO₄, from site to site", "method": "Plane-wave PAW DFT in our DFT code, at the one k-point (¼, ¼, ¼) and at the film's own fixed lattice. r²SCAN found the structures, with the middle of a smooth cutoff at 330 eV in the searches and then at 540 eV. HSE06, DD-PBE0 and HISS are single points at those structures, at 510 eV. DD-PBE0 has 1/ε∞ = 0.276 of exact exchange, by the film's calculated ε∞, and HISS is a double range-separated hybrid. An even number of electrons was relaxed without spin, and then tested for a lower magnetic state in r²SCAN, but not in the hybrids. \"HSE06, relaxed\" is no single point, but has each structure converged again in HSE06. At each charge DFT relaxed starting structures about the site. Where a first round of those gave a form of the wanted sort, with an even number of electrons, a learned potential proposed more. The lowest form of that sort was taken, which needn't be the lowest in the cell. Where hops were searched, it then settled, step by step, into any lower minimum that it reaches with its charge kept, either over less than 0.2 eV or, if that minimum is no hop away, by a way no higher than its lowest hop. The film wasn't annealed about it. At −1 it's the ion N³⁻ at the chosen O's site, or within 2.5 Å of it. At 0 that N has one hole, and at +1 it's bonded to a neighbouring O, wherever the two then lie. A lone N with two holes, or one that is bonded to several O, wasn't searched. A single hole counts as trapped if two atoms have at least 0.45 of its spin in r²SCAN, by Hirshfeld's moments. r²SCAN tends to spread a hole, and to distort the film too little about it. It may find none where a hybrid would, and the hybrids' single points may bind one too weakly. That, or a missed form, would make the correlation energy U too low. A formation energy has the Fermi level at the same method's conduction edge, counts N from ½N₂ and O from ½O₂ at rest, and has Kumagai and Oba's correction for a charge's images. A level (q/q′) is the Fermi level at which those charges' lowest forms tie. Unless they say otherwise, levels are counted from the same method's conduction edge in the perfect cell, with its atoms at rest, so a positive one is in the band. The valence edge is that cell's highest filled level, and a level under it means that the holes would rather be in the band. Two charges' forms may lie at different places, and what is calculated from both then includes the energy of that move. The edges are from a 2×2×2 mesh through Γ. Electrons that spread over more than a quarter of the atoms are the band's, and give no value. Atoms' charges and spins, lengths and harmonic wavenumbers are r²SCAN's, the last with all but the defect's own atoms held. A free energy adds the ideal gases, those atoms' modes and an O₂'s spin states, less the chosen O's three modes for each O of the film that those atoms include or replace, and no other change in the film's vibrations or edges. To see whether the glass itself had relaxed, each of r²SCAN's forms was undone and relaxed, which can miss a gain. A form one hop away wasn't, and may include one. It's the end of a hop that was recorded, and others may end lower. In, Ga and Zn count as bonded to O, F or N within 2.65, 2.35 and 2.5 Å, and to Cl within 0.35 more. Two anions are bonded within 2.1 Å, or 2.3 with Cl. A metal's count of O leaves out an added O₂. Its bond to O is broken or made if it passes that length by 0.15 Å on both sides. Coordinates are in Å from the middle of the defect's anions, or from the O that has most of a lone hole, as are a form's distances to the chosen site and to other forms. The film's change leaves out any atom that is added or taken out, with its bonds.", "film's_making": "The film is modelled by 8 cubic, periodic and stoichiometric cells of 168 atoms, with no surface and no hydrogen of their own. A learned potential cooled each from a melt, at 10 K/ps from 1,900 to 700 K, at no pressure. r²SCAN relaxed the cells to zero pressure, though a cube keeps a shear stress of about 1 GPa, and aged them: it put a vacancy (neutral, and +2) or a proton at each O, or a hydride beside each metal atom, relaxed, undid that and relaxed again, and kept any form that was over 0.04 eV lower with no O–O or metal–metal bond. A wider search can still find lower ones. A sputtered or ALD film isn't made so, and its structure may differ.", "known_errors": "At 30 sites of ten such defects in three compositions, r²SCAN's search was repeated with up to twice the starts and other random shakes. Of their 55 forms, 51 kept their energy within 0.05 eV. The other four differed by 0.3 to 0.5 eV (20 to 35% of r²SCAN's mean gap), two each way, so a search can miss a lower form. In cells four times as large, relaxed again in r²SCAN at the lower cutoff and with no new search, 55 formation energies moved by 0.13 eV, and 39 levels by 0.12 (root mean squares; both about 9% of that gap). Those of charged added O, of two holes and of two trapped electrons moved by up to 0.5. At the same structures, 16 r²SCAN levels differed in VASP by 0.04 eV, and 47 formation energies by 0.08 (root mean squares; 3 and 6% of that gap). From each method's conduction edge, 27 two-electron levels of added O, and of N, F or Cl in an O's place, lay on average 0.60 eV higher in r²SCAN than in the RPA with G₀W₀'s edge, and 0.42 higher in HSE06 (20 and 14% of G₀W₀'s gap). DD-PBE0's and HISS's differed from the RPA's by 2 and 4% of it (root mean squares).", "lab_check": "No energy or level of this defect in an amorphous film was compared with a measurement, so those and their trends with composition are unchecked. In crystals, the enthalpies of making Zn₃N₂, GaN and InN from their metals' oxides and N₂, with O₂ given off, were compared with measured ones, at 298 K and with r²SCAN's harmonic modes. HSE06's were 8% too low (0.39 eV for each N; a root mean square), which misses our bar of 0.2 eV, DD-PBE0's 8%, r²SCAN's 6% and HISS's 3%. HSE06's changes between metals were off by 22% of the measured changes, within our bar of 50%. In crystalline ZnO, the (0/−1) level's depth under the conduction edge was compared with a measured optical threshold. HSE06's was 45% too shallow (0.95 eV), which misses our bar of 0.3 eV, r²SCAN's 72%, DD-PBE0's 30% and HISS's 27%, though a threshold can overstate a level's depth. There HSE06 puts most of the neutral form's hole on N, as is observed. The level's change between oxides is unchecked. HSE06's gap of amorphous InGaZnO₄ is 21% under measured ones, and DD-PBE0's and HISS's are 8 to 9% over.", "cell": {"atoms": "In24 Ga24 Zn24 O96", "side_Å": 12.85, "film's_density_g/cm³": 5.84}, "site": "cell 7, site 140 (In2Ga), an O that was chosen at random, apart from its cell's others", "that_O_in_the_perfect_film": {"its_metals_(and_how_many_O_each_has)": "Ga at 1.82 Å (4 O), In at 2.10 Å (4 O), In at 2.11 Å (6 O)", "Bader_charge_e": -1.29, "electron's_potential_energy_over_the_mean_at_O_eV": 0.31, "atoms_within_3.5_Å_of_it_xyz": "O 0.00 0.00 0.00; Ga 1.67 -0.50 0.54; In -0.77 1.47 -1.29; In -1.28 -1.18 1.19; O 1.02 -1.90 1.67; O -2.08 2.13 0.19; O -1.85 -2.29 -0.55; O 2.85 -0.96 -0.80; O 2.70 0.64 1.54; O 1.31 2.86 0.66; O 0.94 2.35 -2.02; O -1.34 0.38 -2.95; O -1.05 -0.43 3.12"}, "cell's_gap_eV": {"r²SCAN": 1.25, "HSE06": 2.35, "DD-PBE0": 3.3, "HISS": 3.25, "HSE06, relaxed": 2.42}, "calculated_static_permittivity_in_the_correction": 13.1, "charges": [{"charge": "+1", "starting_structures": "33, of which 1 shared their charge with a band, or had no bond to hold it", "it_is": "N bonded to an O", "bonds": ["O–N at 1.557 Å"], "its_anions": [{"atom": "O", "its_metals_(and_how_many_O_each_has)": "Ga at 1.89 Å (4 O), In at 2.17 Å (5 O)", "Bader_charge_e": -0.89}, {"atom": "N", "its_metals_(and_how_many_O_each_has)": "Ga at 1.94 Å (3 O), In at 2.22 Å (5 O), In at 2.31 Å (5 O)", "Bader_charge_e": -0.87}], "from_the_chosen_site_Å": 1.2, "film's_change": {"furthest_move": "O by 1.37 Å", "move_over_0.5_Å": "2 O and 1 In", "bonds_broken": "1 Zn–O", "bonds_made": "1 In–O"}, "atoms_within_3.5_Å_xyz": "O -0.26 -0.09 -0.73; N 0.26 0.09 0.73; In -0.57 2.01 -0.26; Ga 0.65 -0.71 -2.27; Ga 2.00 -0.47 1.37; In -0.85 -1.15 2.18; O -1.47 -2.40 0.54; O 1.31 2.37 -1.02; O 1.16 -2.37 -1.72; O -1.75 2.20 1.42; O -3.14 0.04 -0.32; O 3.31 -0.97 0.20; Ga -2.92 -1.81 -0.43; O 1.41 -1.84 2.62", "its_own_atoms'_wavenumbers_cm⁻¹": [765, 568, 457, 415, 351, 290], "highest_filled_Kohn–Sham_level,_where_it's_over_the_valence_edge_and_lies_at_the_defect,_from_the_conduction_edge_eV": {"r²SCAN": -0.94, "HSE06": -1.9, "DD-PBE0": -2.83, "HISS": -2.75, "HSE06, relaxed": -1.84}, "formation_energy_eV": {"r²SCAN": 5.67, "HSE06": 5.84, "DD-PBE0": 6.29, "HISS": 6.51, "HSE06, relaxed": 5.89}, "of_which_the_images'_correction_in_r²SCAN_eV": 0.12, "to_add_for_a_free_energy_eV": {"against": "1 bar of N₂ and 0.2 bar of O₂", "100 °C": -0.06}}, {"charge": "0", "starting_structures": "6, of which 1 shared their charge with a band, or had no bond to hold it", "its_anions": [{"atom": "N", "its_metals_(and_how_many_O_each_has)": "Ga at 1.90 Å (3 O), In at 2.16 Å (5 O), In at 2.19 Å (4 O)", "Bader_charge_e": -1.09, "spin": 0.84}], "atoms_with_at_least_0.1_of_the_hole's_spin": [{"atom": "N", "its_metals_(and_how_many_O_each_has)": "Ga at 1.90 Å (3 O), In at 2.16 Å (5 O), In at 2.19 Å (4 O)", "Bader_charge_e": -1.09, "spin": 0.84, "is_the_defect's_own_atom": true}], "from_the_chosen_site_Å": 0.13, "film's_change": {"furthest_move": "In by 0.23 Å"}, "atoms_within_3.5_Å_xyz": "N 0.00 0.00 0.00; Ga 1.73 -0.56 0.56; In -1.23 -1.25 1.25; In -0.87 1.48 -1.37; O 1.11 -1.98 1.71; O -2.03 2.07 0.29; O -1.77 -2.39 -0.50; O 1.38 2.75 0.71; O 2.93 -1.06 -0.75; O 0.91 2.33 -2.04; O 2.78 0.54 1.58; O -1.31 0.27 -2.99; O -0.99 -0.53 3.20", "formation_energy_eV": {"r²SCAN": 4.44, "HSE06": 4.5, "DD-PBE0": 4.5, "HISS": 4.58, "HSE06, relaxed": 4.5}}, {"charge": "−1", "starting_structures": "25", "it_is": "a nitride ion", "its_anions": [{"atom": "N", "its_metals_(and_how_many_O_each_has)": "Ga at 1.83 Å (3 O), In at 2.04 Å (3 O), In at 2.04 Å (4 O)", "Bader_charge_e": -1.55}], "from_the_chosen_site_Å": 0.33, "film's_change": {"furthest_move": "O by 0.83 Å", "move_over_0.5_Å": "3 O", "bonds_broken": "2 In–O and 1 Ga–O", "bonds_made": "1 Ga–O"}, "atoms_within_3.5_Å_xyz": "N 0.00 0.00 0.00; Ga 1.66 -0.23 0.75; In -0.66 1.60 -1.07; In -1.39 -0.84 1.24; O 1.43 -1.59 2.02; O 2.84 -0.60 -0.67; O -2.36 -2.15 -0.16; O -2.15 2.41 0.23; O -1.39 0.83 -2.89; O 2.70 0.98 1.71; O 0.41 -1.83 -2.83; O 1.23 3.12 0.81; O -1.18 -0.31 3.25", "its_own_atoms'_wavenumbers_cm⁻¹": [770, 665, 236], "highest_filled_Kohn–Sham_level,_where_it's_over_the_valence_edge_and_lies_at_the_defect,_from_the_conduction_edge_eV": {"r²SCAN": -0.21, "HSE06": -1.04, "DD-PBE0": -1.95, "HISS": -1.8, "HSE06, relaxed": -1.09}, "formation_energy_eV": {"r²SCAN": 4.62, "HSE06": 4.33, "DD-PBE0": 3.94, "HISS": 4.04, "HSE06, relaxed": 4.3}, "of_which_the_images'_correction_in_r²SCAN_eV": 0.11, "to_add_for_a_free_energy_eV": {"against": "1 bar of N₂ and 0.2 bar of O₂", "100 °C": -0.06}}], "between_the_charges'_forms_in_r²SCAN_Å": {"+1 and 0": 1.1, "+1 and −1": 1.2, "0 and −1": 0.4}, "levels_from_the_conduction_edge_eV": {"(+1/−1)": {"r²SCAN": -0.53, "HSE06": -0.75, "DD-PBE0": -1.17, "HISS": -1.24, "HSE06, relaxed": -0.8}, "(+1/0)": {"r²SCAN": -1.23, "HSE06": -1.34, "DD-PBE0": -1.79, "HISS": -1.94, "HSE06, relaxed": -1.39}, "(0/−1)": {"r²SCAN": 0.18, "HSE06": -0.17, "DD-PBE0": -0.56, "HISS": -0.53, "HSE06, relaxed": -0.2}}, "those_levels_over_the_valence_edge_eV": {"(+1/−1)": {"r²SCAN": 0.72, "HSE06": 1.6, "DD-PBE0": 2.13, "HISS": 2.02, "HSE06, relaxed": 1.63}, "(+1/0)": {"r²SCAN": 0.02, "HSE06": 1.01, "DD-PBE0": 1.51, "HISS": 1.32, "HSE06, relaxed": 1.03}, "(0/−1)": {"r²SCAN": 1.43, "HSE06": 2.19, "DD-PBE0": 2.74, "HISS": 2.72, "HSE06, relaxed": 2.23}}, "correlation_energy_U,_the_second_electron's_level_less_the_first's_eV": {"r²SCAN": 1.41, "HSE06": 1.17, "DD-PBE0": 1.23, "HISS": 1.4, "HSE06, relaxed": 1.2}, "stablest_of_these_charges_at_the_conduction_edge,_before_any_hop": {"r²SCAN": "0", "HSE06": "−1", "DD-PBE0": "−1", "HISS": "−1", "HSE06, relaxed": "−1"}, "those_methods_agree_on_it": false, "formation_energy_of_this_site's_bare_vacancy,_before_any_settling_elsewhere,_by_charge_eV": {"+2": {"r²SCAN": 3.46, "HSE06": 3.79, "DD-PBE0": 4.64, "HISS": 4.94, "HSE06, relaxed": 3.88}, "0": {"r²SCAN": 3.72, "HSE06": 3.52, "DD-PBE0": 3.58, "HISS": 3.92, "HSE06, relaxed": 3.53}}, "energy_of_filling_it_from_½N₂,_with_electrons_at_the_conduction_edge_eV": {"from charge 0 to −1": {"r²SCAN": 0.9, "HSE06": 0.81, "DD-PBE0": 0.37, "HISS": 0.12, "HSE06, relaxed": 0.77}, "from charge +2 to −1": {"r²SCAN": 1.16, "HSE06": 0.54, "DD-PBE0": -0.7, "HISS": -0.9, "HSE06, relaxed": 0.42}}, "notes": ["At charge −1, in r²SCAN, the highest filled level lies over the conduction edge or within 0.3 eV of it, so in a larger cell the band may take its electrons."], "note_on_the_runs": "A run of rough relaxations has up to four, with the time of all and the steps of the longest.", "run_times": ["rough r²SCAN relaxations of a search, in our DFT code, 31 runs (168 atoms): 75 to 2,850 s each on 4 vCPUs (AMD EPYC, Intel Xeon).", "relaxations with a learned potential, and not DFT, 2 runs (168 atoms): 6 to 9 s each on one shared H100.", "r²SCAN relaxation and single point, in our DFT code, 3 runs (168 atoms): 300 to 497 s each on 8 vCPUs (AMD EPYC, Intel Xeon).", "single points in HSE06, DD-PBE0, HISS, with the search for lower states, in our DFT code, 3 runs (168 atoms): 43 to 99 s each on one H100.", "HSE06 relaxation and single point, in our DFT code, 3 runs (168 atoms): 24 to 46 s each on one H100.", "r²SCAN force constants by finite differences, in our DFT code, 3 runs (168 atoms): 237 to 639 s each on 8 vCPUs (AMD EPYC).", "the molecule N₂ in each method, with its modes, in our DFT code (2 atoms): 578 s on 8 vCPUs (Intel Xeon).", "the molecule O₂ in each method, in our DFT code (2 atoms): 231 s on 8 vCPUs (AMD EPYC).", "rough r²SCAN relaxations of a search, in our DFT code (168 atoms): 43 s on 8 vCPUs (AMD EPYC).", "r²SCAN relaxation and single point, in our DFT code (168 atoms): 13 s on one H200.", "single points in HSE06, DD-PBE0, HISS, with the search for lower states, in our DFT code (168 atoms): 38 s on one H200.", "HSE06 relaxation and single point, in our DFT code (168 atoms): 26 s on one H200.", "single points in r²SCAN, HSE06, DD-PBE0, HISS, with the search for lower states, in our DFT code (168 atoms): 134 s on one H200.", "single points in HSE06, with the search for lower states, in our DFT code (168 atoms): 43 s on one H200."]}